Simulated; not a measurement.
{"formula": "SrCoNiGe2", "space_group": "I-4m2", "property": "magnetocrystalline anisotropy and orbital moments", "method": {"name": "r²SCAN with spin–orbit coupling, in the projected form, by second variation, summed by tetrahedra", "program": "dft", "known_error": "On 20 ferromagnetic metals in our tests, given their measured structures and orders, it had the measured easy direction for 16 and the anisotropy constant within a factor of two for 10, but another order can reverse its sign. r²SCAN has no unique form for spins that can tilt. On 60 random magnets with small cells, in the DFT code but with smearing, older PAW data and coarser k-meshes, the spin–orbit part in its multicollinear form, which we trust less, differed from the projected form's by a median of 21%, and had the other sign for 6. In the projected form, second variation came within 10% of self-consistent runs for 56 of the 58 of those that had both."}, "notes": ["In the calculated order, spins are opposed in all of the Co–Co pairs at 4.11 Å and in none at 5.81 Å. The real crystal's pattern can be another.", "The anisotropy is for 0 K, and includes the dipolar energy. We haven't tested the orbital moments against measurements.", "The remaining notes are on the crystal's structure and ground state.", "r²SCAN can give a metal moments that are too large, or that the real one lacks, and can choose the wrong order."], "values": {"anisotropy_constant_MJ_per_m3": 0.072, "anisotropy_energy_meV_per_magnetic_atom": 0.04, "easy_axis": "[110]", "hard_axis": "c", "direction_is_clear_of_the_k_point_error": true, "orbital_moments_μB": {"spins along [110]": {"Co": 0.067}, "spins along [1 −1 0]": {"Co": 0.068}}}, "structure": {"cell": {"a": 4.111, "c": 10.577}, "sites": [["Sr", "2a", 0, 0, 0], ["Co", "2c", 0, 0.5, 0.25], ["Ni", "2d", 0, 0.5, 0.75], ["Ge", "4e", 0, 0, 0.3584]], "relaxed_in": "r²SCAN", "starting_structure": "a calculated one from the Open Quantum Materials Database"}, "ground_state": {"method": "r²SCAN", "program": "dft", "energy_above_hull_meV_per_atom": 0, "magnetic_order": "antiferromagnetic"}, "notes_on_the_results": {"notes": ["Spin–orbit coupling is added to the collinear state by second variation. In r²SCAN the spin moments within atomic spheres are Co ±1.39 μB.", "The easiest direction is [110]. Spins along [1 −1 0] cost 0.040 meV per magnetic atom more, and along c, the hardest, 0.048. The barrier between the first two is K = 0.072 MJ/m³, to within about 0.009 from the k-points and how they are summed. The order has less symmetry than the crystal, and this is for the domain whose spins are reversed by the shortest step along [1 −1 1] and kept by that along [111].", "In meV per magnetic atom, the energy along [1 −1 0] less that along [110] is made of +0.040 from spin–orbit coupling in second variation with smearing, +0.000 from removing the smearing and +0.000 from the dipolar fields between the atoms (without a sample's shape). Half the change in each element's spin–orbit energy is Sr +0.004, Co +0.012, Ni +0.003, Ge +0.019. That splits what two elements cause together equally between them, and would add up to the first part if second order were exact.", "Orbital moments are means over a site's atoms, projected on orthogonalised (Löwdin) atomic orbitals, in second variation, and positive where parallel to the atom's spin.", "The dipolar part is summed over the spin density of the run without spin–orbit coupling. It leaves out each atom's field on itself, taking an atom to be all the points that lie nearest to it.", "In its projected form, r²SCAN sees the spin density only along the direction that is being tested, so a tilt of the spins away from that direction has no exchange field.", "The finest k-mesh has 2,048 points. The directions' energies are summed on it by tetrahedra, which have no smearing but converge more slowly with the k-mesh. The density, the spin and orbital moments and the elements' shares have a Gaussian smearing of 0.1 eV. The PAW data and the cutoff, of 561 eV, are the defaults of the DFT code."]}, "run_times": {"this_property": ["r²SCAN single point (10 atoms, 256 k-points, spin-polarised): 75 s on 4 vCPUs (Intel Xeon).", "NumPy and SciPy, dipolar sum over the spin density: 9 s on 4 vCPUs (Intel Xeon).", "r²SCAN single point with force-theorem magnetic anisotropy, continued from the converged state, 2 runs (10 atoms, 256 k-points, spin-polarised): 4.9 min and 19 min (2,048-point k-mesh for the non-self-consistent bands) on 4 vCPUs (Intel Xeon).", "Together these used 1.7 vCPU-hours."]}}